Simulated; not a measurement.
{"formula": "C12H8O2N4", "space_group": "C2/m", "property": "relaxed structure and formation energy", "method": {"name": "r²SCAN+rVV10", "program": "dft", "known_error": "On molecular and organic crystals with hydrogen in our tests, none with a Hubbard U, it put 14 formation energies 0.1 eV per atom below their measured enthalpies, and made volumes 5% too small, on average. Its competing phases and elements may have used any of our builds. Put on one zero, their energies agreed within 0.13 meV per atom in nine of ten, but about one magnetic run in fifty ended in another state."}, "notes": ["The hull is built from a list of measured and predicted phases of these elements, in the same method. Most of those were relaxed by a learned potential and then loosely by DFT, which in a few left the potential's cell as it was.", "The formation energy leaves out zero-point energy, which matters with so much hydrogen.", "The cohesive energy is relative to free atoms, and not to free molecules.", "An organic compound can lie far above the hull and still keep, since its bonds change only over high barriers.", "A label such as C1 counts that element's sites, in the structure's order.", "The formation energy is relative to graphite, H₂ molecules, O₂ molecules and N₂ molecules."], "caution": "Some of these results are doubtful; see the notes after them.", "structure": {"cell": {"a": 7.933, "b": 6.091, "c": 10.119, "beta": 99.57}, "sites": [["C", "4i", 0.0739, 0, 0.2942], ["C", "4i", 0.2115, 0, 0.4025], ["C", "4i", 0.3188, 0, 0.9754], ["C", "4i", 0.3551, 0, 0.3442], ["C", "4i", 0.3969, 0, 0.1046], ["C", "4i", 0.4116, 0, 0.8636], ["H", "4i", 0.062, 0, 0.704], ["H", "4i", 0.1805, 0, 0.9507], ["H", "4i", 0.2071, 0, 0.5085], ["H", "4i", 0.4892, 0, 0.3839], ["O", "4i", 0.334, 0, 0.748], ["N", "4i", 0.1266, 0, 0.177], ["N", "4i", 0.3013, 0, 0.2079]], "relaxed_in": "r²SCAN+rVV10", "before_relaxation": {"source": "a measured one from the Crystallography Open Database", "space_group": "C2/m", "cell": {"a": 8, "b": 6.363, "c": 10.242, "beta": 99.08}, "sites": [["C", "4i", 0.0787, 0, 0.2968], ["C", "4i", 0.2139, 0, 0.4016], ["C", "4i", 0.3202, 0, 0.9783], ["C", "4i", 0.3557, 0, 0.3431], ["C", "4i", 0.3969, 0, 0.104], ["C", "4i", 0.4124, 0, 0.8654], ["H", "4i", 0.0368, 0, 0.6916], ["H", "4i", 0.2, 0, 0.9613], ["H", "4i", 0.2083, 0, 0.4936], ["H", "4i", 0.4695, 0, 0.3871], ["O", "4i", 0.3355, 0, 0.7525], ["N", "4i", 0.1292, 0, 0.1798], ["N", "4i", 0.3038, 0, 0.2099]]}}, "values": {"formation_energy_eV_per_atom": -0.006, "energy_above_hull_meV_per_atom": 347, "cohesive_energy_eV_per_atom": 5.24, "band_gap_eV": 1.3, "gap_is_direct": false, "least_direct_gap_eV": 1.52, "density_g_per_cm3": 1.65, "volume_Å3_per_atom": 9.27, "magnetic_order": "none", "dimensions_of_bonding": 0, "is_polar": false, "nearest_neighbours_Å": {"C–H": 1.07, "C–O": 1.23, "C–N": 1.32, "C–C": 1.35, "N–N": 1.37}, "neighbours": {"C1 and C4": "1 H at 1.07 to 1.08 Å, 1 N at 1.32 to 1.37 Å and 1 C at 1.37 to 1.41 Å (N–C–C 107 to 112°)", "C2 and C3": "1 H at 1.08 Å and 2 C at 1.35 to 1.45 Å (C–C–C 105 to 123°)", "C5": "2 C at 1.35 and 1.50 Å and 1 N at 1.39 Å", "C6": "1 O at 1.23 Å and 2 C at 1.45 and 1.50 Å", "H1, H2, H3 and H4": "1 C at 1.07 to 1.08 Å", "O": "1 C at 1.23 Å", "N1": "1 C at 1.32 Å and 1 N at 1.37 Å (C–N–N 105°)", "N2": "1 N at 1.37 Å and 2 C at 1.37 and 1.39 Å"}, "lowest_mixture_of_other_formulas": [{"formula": "NH4CH2O2N", "space_group": "Ibam", "share_of_atoms": 0.423, "formation_energy_eV_per_atom": -0.731, "structure_is_from": "the Materials Project"}, {"formula": "C", "share_of_atoms": 0.385}, {"formula": "C3H6N6", "space_group": "P2_1/c", "share_of_atoms": 0.192, "formation_energy_eV_per_atom": -0.23}], "energy_above_that_mixture_meV_per_atom": 347}, "measured": ["Measured at 173 K: a = 8.000 Å, b = 6.363 Å, c = 10.242 Å and β = 99.08° (Ding et al., Organometallics, 2000; COD 4077649). The relaxed volume is 6.3% smaller. In the measured cell, the relaxed fractional coordinates put every atom but H within 0.05 Å of its measured place, and every H within 0.23 Å. A measured place of H is often rough, above all where it was found with X-rays, which hardly see H and put it too near the atom that it is bonded to.", "Measured: volume 9.90 Å³/atom (173 K, diffraction)."], "notes_on_the_results": {"notes": ["DFT reaches this structure both by itself and after a learned potential has taken the relaxation's first steps. No distortion of lower symmetry was looked for, except any that an order of spins or orbitals brings, so the crystal may be unstable against one.", "Its volume ends 6% smaller than in the measured structure from which it began. The calculation leaves out thermal and zero-point expansion.", "The strongest bonds, judged by their lengths, form separate C₁₂H₈O₂N₄ groups, and the shortest contact between those is H–O at 2.13 Å. Between atoms other than H it is C–N at 3.08 Å.", "Another structure of this formula, a measured one (COD 2236314) in space group P2_1/c, made of separate C₆H₄ON₂ molecules, lies 76 meV per atom above the crystal.", "No moments survive from a start with parallel spins.", "The band gap is indirect, from the zone-boundary point k = (1, 0, 0) to the zone-boundary point k = (0, 0, 0.5). The least direct gap lies at the zone-boundary point k = (0, 0, 0.5). Here k is in the reciprocal axes of the conventional cell.", "In our tests on crystals of molecules, so narrow a gap in r²SCAN+rVV10 was typically 25 to 40% narrower than HSE06's, which may itself be too narrow."]}, "run_times": {"relaxation_and_ground_state": ["The learned potential PET-MAD, first guess at the structure, which DFT may not use (26 atoms): 25 s on 4 vCPUs (AMD EPYC).", "r²SCAN+rVV10 single point, 2 runs (26 atoms, 36 k-points, spin-polarised): 7 to 8 s each on 16 vCPUs (AMD EPYC).", "r²SCAN+rVV10 relaxation, 5 runs (26 atoms): from 7 s (42 k-points, 2 steps) to 14 s (36 k-points, 13 steps) on 16 vCPUs (AMD EPYC), summing to 46 s.", "r²SCAN+rVV10 single point with band energies, 3 runs (26 atoms, 42 k-points): from 7 s (bands at 44 k-points) to 11 s (bands at 105 k-points) on 16 vCPUs (AMD EPYC), summing to 25 s.", "Together these used 25 vCPU-minutes."]}}